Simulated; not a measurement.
{"material": "amorphous Hf₆₇Si₂₇Ti₆ oxide", "nominal_atomic_percent": {"Hf": 22.33, "O": 66.67, "Si": 9.0, "Ti": 2.0}, "how_its_cells_were_made": "The learned potential PET-MAD-S 1.6 cooled 6 melts of about 100 atoms (starting temperature 4300 to 4500 K) at 94 to 99 K/ps, with its pressure corrected to DFT's, to 45% of their starting temperature, and then to 300 K in a few ps. VASP, in r²SCAN+rVV10 without spin, then relaxed each glass's atoms and volume at 0 K. Springs kept the hot anions from pairing. So fast a quench leaves more disorder than a real glass has, and the composition may really crystallise or unmix.", "cell": "Number 4 of 6. One cell's values scatter about the glass's.", "atoms_in_the_cell": {"Hf": 22, "O": 66, "Si": 9, "Ti": 2}, "structure": {"method": "A learned potential's quench, last relaxed in r²SCAN+rVV10 by our DFT code.", "cubic_cell_side_angstrom": 10.675, "positions_angstrom": {"Hf": [[4.76, 9.0, 5.93], [5.36, 9.88, 2.75], [9.85, 2.44, 4.27], [5.53, 4.73, 10.15], [2.23, 3.69, 4.74], [7.84, 4.25, 7.07], [7.39, 7.16, 6.23], [1.87, 3.23, 8.07], [9.98, 6.12, 4.56], [7.23, 10.14, 8.53], [2.39, 0.29, 4.14], [2.36, 7.52, 3.84], [8.32, 3.05, 10.08], [10.57, 9.32, 6.02], [4.4, 2.03, 6.68], [9.53, 1.47, 7.53], [7.38, 4.82, 2.5], [4.08, 5.3, 2.31], [3.61, 2.17, 1.49], [8.67, 6.76, 9.65], [0.29, 0.47, 1.13], [5.75, 7.94, 0.11]], "O": [[2.39, 2.28, 6.21], [3.49, 6.93, 6.11], [10.3, 7.68, 8.94], [4.85, 1.44, 0.1], [8.26, 5.41, 5.31], [8.94, 2.81, 6.07], [4.05, 6.44, 10.1], [1.73, 2.07, 0.87], [4.03, 4.0, 0.7], [6.16, 2.12, 5.67], [8.43, 6.09, 7.75], [5.5, 0.89, 8.14], [9.17, 7.93, 5.53], [7.76, 0.38, 6.74], [8.78, 9.32, 3.21], [0.61, 4.36, 1.71], [3.4, 3.41, 3.05], [4.04, 0.76, 2.91], [3.11, 0.28, 9.15], [6.99, 8.37, 1.69], [6.52, 8.73, 7.16], [3.81, 0.24, 5.78], [6.64, 6.32, 9.72], [8.94, 10.27, 1.08], [3.03, 5.6, 4.17], [10.07, 2.41, 0.31], [1.41, 9.29, 4.77], [0.21, 4.3, 4.6], [0.56, 6.92, 3.07], [4.21, 3.89, 5.69], [5.69, 5.01, 3.69], [3.79, 3.01, 8.4], [3.16, 7.02, 2.16], [0.37, 10.08, 10.18], [0.65, 1.7, 8.2], [5.76, 5.96, 1.33], [6.86, 0.44, 2.25], [1.28, 2.0, 3.93], [4.55, 9.01, 1.26], [6.15, 10.17, 4.82], [7.68, 8.58, 9.76], [6.74, 3.74, 8.8], [6.11, 5.45, 6.7], [9.49, 9.91, 7.96], [9.22, 5.18, 0.12], [3.82, 8.95, 7.65], [5.81, 7.37, 5.01], [3.85, 8.99, 4.03], [1.3, 4.01, 9.81], [5.53, 9.78, 9.72], [8.2, 1.2, 9.24], [2.54, 8.55, 9.91], [9.26, 3.49, 8.38], [0.92, 7.0, 5.83], [6.92, 3.76, 0.75], [1.31, 6.5, 0.27], [1.22, 9.41, 7.8], [1.58, 10.38, 2.35], [2.07, 6.55, 8.38], [9.79, 1.14, 2.66], [10.36, 0.56, 5.74], [1.86, 4.75, 6.66], [9.48, 7.67, 0.88], [8.18, 0.98, 4.29], [8.47, 3.4, 3.2], [8.95, 6.02, 2.79]], "Si": [[8.58, 8.76, 1.65], [7.01, 0.78, 5.37], [4.69, 0.5, 9.5], [0.72, 3.36, 0.46], [2.5, 6.93, 9.91], [2.09, 6.36, 6.8], [10.62, 9.23, 8.93], [8.4, 0.24, 2.76], [2.7, 9.48, 8.61]], "Ti": [[4.87, 5.55, 5.35], [10.6, 6.1, 1.41]]}}, "density": {"method": "The volume that VASP's r²SCAN+rVV10 gave after the learned potential's quench.", "known_error": "It was 4% from the measured density (root mean square) in 45 oxide glasses and dense films.", "g_per_cm3": 7.28}, "thermal_conductivity": {"method": "Calculated by the harmonic theory of Allen and Feldman, in r²SCAN+rVV10 without spin, by our plane-wave PAW DFT code. That relaxed the cell's atoms again at its volume, to 0.003 eV/Å, and found its force constants by perturbation theory, at 500 eV and Γ. They were interpolated to 4×4×4 wavevectors, with the long-ranged forces of the Born charges. A mode's diffusivity sums its couplings to the others by the heat flux, and we gave that sum's delta function a Gaussian's standard deviation of 1.2 meV, which is four spacings of the lower half of the modes. The modes have Bose–Einstein statistics, and the structure is frozen at every temperature. Anharmonicity, the long free paths of sound waves, any electrons' heat and a film's interfaces are left out.", "known_error": "It usually reads low, and it failed its check on films. For about 55 bulk oxide glasses at room temperature, it gave a median 0.8 of the measured value, and 0.65 to 1.1 for eight in ten. About a quarter of those were measured as diffusivities, which we multiplied by our own heat capacities. For 19 oxide and nitride films the median was 0.8 too, but that range was 0.5 to 1.6, and it predicted the changes between one laboratory's films no better than assuming none. In–Zn and In–Ga–Zn oxides read 0.45 to 0.75, and no oxide of Hf or Zr could be checked. Other temperatures are nearly unchecked, and the cold values can be much lower still, as Si₃N₄'s was at 100 K.", "at_300_k_w_per_m_k": 0.743, "along_x_y_and_z_at_300_k_w_per_m_k": [0.763, 0.743, 0.722], "by_temperature_w_per_m_k": {"100 K": 0.356, "150 K": 0.497, "200 K": 0.604, "250 K": 0.684, "300 K": 0.743, "400 K": 0.819, "500 K": 0.863, "600 K": 0.89}}, "dielectric_response": {"method": "Perturbation theory in r²SCAN+rVV10 by our DFT code, on a shifted 2×2×2 mesh, with the ions' part from the harmonic modes at Γ. One soft mode can dominate that part in a cell.", "known_error": "These weren't themselves checked against measurements. In 356 oxide cells both constants were a median 2% above those of a method in VASP, whose static constant erred by about 25% against measured oxides. That one was 1.6 to 1.8 times too high for five of nine films with much La or Zr, and only 0.4 to 0.6 of the four highest measured constants, those of Nb₂O₅, SrTa₂O₆, LaLuO₃ and a bismuth borate.", "electronic_dielectric_constant": 3.88, "static_dielectric_constant": 15.7, "mean_born_charges_e": {"Hf": 4.88, "O": -2.27, "Si": 3.61, "Ti": 4.87}}, "run_times": ["r²SCAN+rVV10 relaxation, perturbation theory with a field and Allen–Feldman sums in our DFT code (99 atoms): 796 s on 16 vCPUs (AMD EPYC)."]}